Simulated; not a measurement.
{"material": "amorphous SiO₂/largely crystalline HfO₂ with an oxide layer of 50% Ti and 50% U", "family": "dipole layers between amorphous silica and largely crystalline hafnia", "design": {"dopant": "U", "codopant": "Ti", "share": 50}, "added_cations_1e14_per_cm2": {"Ti": 3.63, "U": 3.63}, "method": "Learned potentials made this structure. NEP89 quenched the two films, and PET-MAD relaxed them, and then, with every mass set to 25 u, melted the middle of the stack at 5000 K, held it at 3200 K for 4.5 ps, cooled it to 1400 K in 9 ps and then to 100 K, and relaxed it. r²SCAN at 500 eV (PAW, Γ point, dipole correction) then relaxed it for up to 12 steps, towards 0.12 eV/Å. Atoms tagged 0 stayed where the potentials put them, and those tagged 2 moved as one body. The undoped stacks' and crystalline oxides' values were calculated beforehand in the DFT code, with the same PAW files. A threshold shift is the vacuum step of a blank, which is the same stack with a layer of HfO₂, less this stack's.", "check_against_measurements": "This method missed its check: for six elements, differences between mean shifts were 0.32 V off, where 0.25 was allowed and predicting no change gives 0.44. That supports a large change's direction, and not its size. The other quantities are unchecked. Measured with Ti alone, in other stacks: about +0.25 V for 1 nm of its oxide (Maeng et al., Applied Physics Letters 96, 082905, 2010). No measured shift was compared for U.", "limits": "There is no silicon channel, gate metal or fixed charge, and the layer was put at the interface by hand. The potentials have no explicit long-range electrostatics. PET-MAD's energies favour large dipoles more than r²SCAN's do, so it probably exaggerates differences between layers. The slab's free faces can set its gap. The melt's height is fixed by an assumed volume for each oxide, which the added thickness mostly repeats.", "note": "This is one small glass. Its step scatters from glass to glass by 0.6 to 1.2 V, depending on the layer, so only the mean of many is a prediction. A state's shares are as the DFT code divides it among the atoms, and another division would give other shares.", "zero_of_the_shifts": "The blank only adds HfO₂ to HfO₂, which should shift nothing, yet its vacuum step lies 0.26 ± 0.05 V from that of the stack with no layer, for an unknown cause. So the zero of these shifts is unsure by about that much, and those from the blank were mostly more negative than the measured ones. This layer's mean shift is negative from the blank and positive from the stack with no layer, so the calculation doesn't show which way it moves a threshold.", "threshold_shift_of_all_cells_V": {"mean": -0.193, "standard_error": 0.068, "cells": 116, "mean_from_the_stack_with_no_layer": 0.072}, "r2SCAN": {"vacuum_step_hafnia_less_silica_eV": -0.031, "slab_gap_eV": 0.98, "highest_filled_state_shares": {"Si": 0.0, "O": 0.94, "Hf": 0.06, "U": 0.0, "Ti": 0.0}, "lowest_empty_state_shares": {"Si": 0.0, "O": 0.09, "Hf": 0.0, "U": 0.91, "Ti": 0.0}, "threshold_shift_V": -1.13, "largest_force_left_eV_per_angstrom": 0.092, "dopants": {"Ti": {"effective_coordination_number": 4.37, "oxygen_bond_angstrom": 1.867, "share_of_its_oxygens_on_Si": 0.2, "share_of_its_oxygens_on_Hf": 0.8}, "U": {"effective_coordination_number": 4.12, "oxygen_bond_angstrom": 1.964, "share_of_its_oxygens_on_Si": 0.44, "share_of_its_oxygens_on_Hf": 0.22}}, "Si_O_Si_bridges": 40, "oxygens_on_one_Si": 16, "O_O_bonds": 0}, "structure_from_the_learned_potentials": {"cell_angstrom": [10.5, 10.5, 30.0], "elements": "Si Si O O Si O Si O Si Si O O O O O O Si O O Si O O Si O O O O O Si O O O O Si O O Si Si O O Si O Si Si O O Si Si O O O O O O Si O O O O O O O Si O O Si O Si Si O O Si O O O O O O Hf O Hf O O O Hf O O O O O O O Hf O O Hf O O O Hf O Hf Hf Hf Hf O Hf O Hf Hf O Hf O O O O O Hf O O Hf Hf O O Hf Hf O O O O O O O O O Hf Hf O O O Hf O Hf Hf O O O U U O O O U O O O U O O O O O O O Ti Ti Ti Ti O O O O", "tags": "0101000011100001110111100100111111100110000111000101011000111001111011102221111221112111112212221111212212212112212121122121211112111222112111121111111111111111111111111111", "positions_angstrom": [[4.026, 0.804, 6.126], [0.239, 2.798, 15.534], [7.85, 9.579, 5.28], [8.109, 6.226, 9.917], [6.425, 9.243, 6.038], [7.815, 1.216, 8.494], [9.622, 6.257, 5.956], [5.628, 2.714, 8.774], [7.253, 5.443, 15.487], [3.601, 2.196, 10.817], [2.912, 2.408, 12.243], [0.784, 2.546, 5.436], [5.471, 4.987, 5.487], [0.204, 5.222, 5.255], [9.85, 6.064, 7.574], [5.731, 5.23, 9.651], [7.239, 2.558, 9.176], [1.431, 10.094, 9.485], [6.724, 6.075, 7.548], [7.187, 5.394, 8.888], [10.134, 4.581, 9.68], [3.848, 3.763, 10.331], [9.353, 5.566, 10.736], [9.876, 7.841, 5.609], [8.093, 5.905, 5.446], [5.183, 10.498, 13.259], [2.8, 4.302, 5.375], [1.184, 4.244, 7.448], [8.272, 7.884, 13.944], [8.162, 9.327, 9.809], [1.549, 6.257, 9.157], [2.697, 1.708, 9.553], [5.799, 5.64, 16.219], [4.76, 4.045, 9.045], [10.475, 6.576, 11.255], [3.598, 0.368, 7.66], [8.024, 10.09, 8.404], [1.526, 6.684, 10.741], [7.364, 6.556, 14.3], [4.524, 2.376, 5.97], [1.084, 0.961, 5.739], [5.212, 10.276, 5.654], [9.383, 9.387, 5.85], [8.48, 9.517, 11.388], [7.799, 3.944, 8.493], [5.036, 1.424, 11.101], [1.238, 4.073, 5.836], [2.177, 0.593, 8.449], [4.113, 4.438, 7.627], [7.306, 3.97, 14.848], [6.049, 7.687, 5.639], [9.576, 1.299, 12.817], [2.629, 0.649, 5.258], [10.114, 9.688, 11.424], [6.062, 0.954, 12.291], [6.734, 9.429, 7.64], [9.28, 9.691, 7.455], [1.032, 0.646, 7.326], [7.722, 2.635, 10.715], [8.68, 4.863, 12.036], [4.591, 7.754, 11.21], [10.432, 10.447, 5.157], [4.257, 4.004, 6.07], [0.508, 3.616, 12.014], [9.803, 7.391, 14.06], [1.218, 9.666, 11.041], [2.206, 10.351, 12.124], [0.467, 5.274, 8.468], [6.795, 2.414, 14.962], [8.038, 8.27, 12.358], [2.594, 5.811, 11.568], [6.55, 6.152, 5.953], [5.518, 9.832, 24.031], [7.984, 8.412, 22.688], [2.968, 9.955, 24.144], [4.199, 3.258, 19.384], [4.697, 6.007, 19.234], [0.285, 1.279, 22.198], [8.827, 10.413, 16.242], [10.491, 9.983, 24.187], [9.82, 1.409, 23.834], [2.482, 0.298, 15.03], [8.314, 6.471, 21.068], [3.211, 6.593, 16.19], [9.587, 4.746, 23.701], [1.449, 1.794, 18.122], [5.674, 7.856, 17.304], [7.042, 4.596, 19.529], [3.768, 0.844, 17.401], [2.14, 6.676, 20.415], [3.08, 6.613, 24.072], [8.008, 4.56, 22.517], [5.178, 9.797, 17.632], [0.584, 3.072, 23.981], [8.453, 6.438, 24.162], [6.74, 10.017, 22.461], [1.686, 3.396, 20.408], [0.062, 4.802, 21.982], [5.46, 4.676, 21.989], [1.642, 0.215, 16.895], [5.548, 1.356, 22.225], [2.577, 8.6, 19.643], [4.223, 8.295, 23.582], [1.913, 3.068, 22.455], [8.948, 8.24, 20.43], [2.736, 8.322, 22.168], [1.624, 10.018, 22.538], [1.394, 5.605, 14.352], [4.275, 1.109, 23.835], [8.093, 1.039, 19.203], [8.18, 5.727, 16.789], [9.645, 8.088, 23.739], [0.393, 6.498, 24.043], [5.577, 8.277, 21.99], [2.813, 4.86, 22.227], [4.669, 7.478, 13.827], [5.801, 1.799, 24.843], [5.886, 3.156, 20.448], [7.958, 7.439, 18.757], [8.67, 3.018, 24.543], [6.949, 6.387, 22.645], [3.087, 4.974, 19.848], [8.059, 0.928, 23.113], [7.112, 10.38, 17.564], [4.342, 4.996, 23.736], [9.733, 6.536, 17.991], [9.993, 5.06, 19.169], [4.442, 9.284, 19.362], [1.637, 9.979, 20.546], [3.499, 3.073, 23.906], [10.447, 7.936, 19.224], [3.695, 3.778, 16.796], [9.508, 2.63, 19.378], [5.572, 6.825, 24.019], [2.753, 1.204, 22.314], [1.706, 6.522, 22.474], [8.814, 4.275, 20.567], [3.787, 4.764, 13.628], [6.031, 4.351, 24.523], [0.212, 3.784, 16.828], [2.09, 4.879, 16.293], [0.077, 8.165, 22.025], [6.379, 6.224, 18.249], [6.86, 2.866, 23.603], [6.576, 2.153, 13.306], [2.036, 8.27, 14.031], [0.028, 1.24, 15.846], [3.432, 9.605, 13.78], [2.065, 4.168, 13.071], [7.389, 0.179, 11.788], [4.408, 9.179, 15.719], [0.617, 6.522, 16.594], [8.949, 2.942, 12.539], [6.246, 1.935, 18.82], [0.131, 9.189, 15.981], [5.62, 2.209, 15.989], [4.949, 6.214, 12.056], [6.005, 4.839, 12.415], [7.696, 2.51, 21.022], [7.968, 9.05, 14.986], [1.912, 4.842, 18.313], [1.864, 8.194, 10.991], [9.837, 3.452, 14.364], [8.033, 1.493, 15.344], [4.718, 7.27, 15.711], [0.688, 7.657, 15.138], [4.581, 2.466, 17.541], [0.703, 3.233, 18.781], [2.192, 9.072, 17.784], [1.79, 3.1, 15.042], [7.873, 10.019, 20.529], [9.528, 0.218, 18.108]]}, "structure_after_r2SCAN": {"cell_angstrom": [10.5, 10.5, 30.0], "elements": "Si Si O O Si O Si O Si Si O O O O O O Si O O Si O O Si O O O O O Si O O O O Si O O Si Si O O Si O Si Si O O Si Si O O O O O O Si O O O O O O O Si O O Si O Si Si O O Si O O O O O O Hf O Hf O O O Hf O O O O O O O Hf O O Hf O O O Hf O Hf Hf Hf Hf O Hf O Hf Hf O Hf O O O O O Hf O O Hf Hf O O Hf Hf O O O O O O O O O Hf Hf O O O Hf O Hf Hf O O O U U O O O U O O O U O O O O O O O Ti Ti Ti Ti O O O O", "tags": "0101000011100001110111100100111111100110000111000101011000111001111011102221111221112111112212221111212212212112212121122121211112111222112111121111111111111111111111111111", "positions_angstrom": [[4.026, 0.804, 6.126], [-0.048, 2.641, 15.553], [7.85, 9.579, 5.28], [8.132, 6.26, 9.854], [6.425, 9.243, 6.038], [7.815, 1.216, 8.494], [9.622, 6.257, 5.956], [5.628, 2.714, 8.774], [6.924, 5.355, 15.414], [3.489, 2.226, 10.794], [2.698, 2.449, 12.162], [0.784, 2.546, 5.436], [5.471, 4.987, 5.487], [0.204, 5.222, 5.255], [9.85, 6.064, 7.574], [5.738, 5.206, 9.668], [7.222, 2.545, 9.176], [1.447, 10.086, 9.506], [6.724, 6.075, 7.548], [7.182, 5.399, 8.891], [10.134, 4.578, 9.681], [3.821, 3.778, 10.311], [9.297, 5.53, 10.73], [9.876, 7.841, 5.609], [8.093, 5.905, 5.446], [4.911, 10.288, 13.172], [2.8, 4.302, 5.375], [1.184, 4.244, 7.448], [7.992, 7.769, 13.923], [8.125, 9.32, 9.802], [1.505, 6.291, 9.18], [2.62, 1.771, 9.496], [5.467, 5.49, 16.151], [4.761, 4.04, 9.042], [10.396, 6.533, 11.309], [3.598, 0.368, 7.66], [8.024, 10.09, 8.404], [1.433, 6.67, 10.774], [6.973, 6.476, 14.201], [4.524, 2.376, 5.97], [1.084, 0.961, 5.739], [5.212, 10.276, 5.654], [9.383, 9.387, 5.85], [8.359, 9.484, 11.395], [7.804, 3.938, 8.539], [4.862, 1.385, 11.11], [1.238, 4.073, 5.836], [2.177, 0.593, 8.449], [4.113, 4.438, 7.627], [7.018, 3.874, 14.777], [6.049, 7.687, 5.639], [9.19, 1.266, 12.888], [2.629, 0.649, 5.258], [10.004, 9.709, 11.427], [5.826, 0.797, 12.298], [6.734, 9.429, 7.64], [9.28, 9.691, 7.455], [1.032, 0.646, 7.326], [7.615, 2.548, 10.739], [8.483, 4.859, 11.963], [4.491, 7.489, 11.171], [10.432, 10.447, 5.157], [4.257, 4.004, 6.07], [0.202, 3.499, 12.049], [9.454, 7.142, 14.19], [1.111, 9.658, 11.047], [2.041, 10.365, 12.167], [0.467, 5.274, 8.468], [6.493, 2.319, 14.982], [7.954, 8.203, 12.333], [2.425, 5.701, 11.592], [6.55, 6.152, 5.953], [5.128, 9.663, 24.04], [7.594, 8.244, 22.697], [2.579, 9.786, 24.153], [3.836, 3.085, 19.4], [4.313, 5.848, 19.188], [-0.104, 1.119, 22.207], [8.483, 10.292, 16.255], [10.102, 9.814, 24.196], [9.43, 1.24, 23.843], [2.198, 0.134, 15.048], [7.934, 6.291, 21.083], [2.872, 6.454, 16.198], [9.197, 4.577, 23.71], [1.118, 1.634, 18.142], [5.292, 7.682, 17.306], [6.648, 4.43, 19.524], [3.451, 0.691, 17.385], [1.778, 6.508, 20.422], [2.69, 6.444, 24.08], [7.618, 4.392, 22.526], [4.831, 9.623, 17.66], [0.194, 2.903, 23.989], [8.063, 6.27, 24.171], [6.35, 9.848, 22.47], [1.327, 3.225, 20.418], [-0.328, 4.629, 21.982], [5.067, 4.484, 21.98], [1.315, 0.066, 16.935], [5.158, 1.188, 22.234], [2.222, 8.437, 19.676], [3.833, 8.126, 23.591], [1.523, 2.899, 22.464], [8.553, 8.07, 20.452], [2.346, 8.153, 22.177], [1.235, 9.85, 22.546], [1.12, 5.473, 14.376], [3.885, 0.94, 23.844], [7.755, 0.885, 19.211], [7.864, 5.661, 16.689], [9.255, 7.919, 23.748], [0.003, 6.329, 24.052], [5.177, 8.104, 21.994], [2.424, 4.691, 22.236], [4.286, 7.37, 13.8], [5.411, 1.63, 24.852], [5.508, 2.951, 20.469], [7.562, 7.24, 18.782], [8.281, 2.849, 24.552], [6.559, 6.218, 22.653], [2.737, 4.812, 19.893], [7.669, 0.76, 23.122], [6.767, 10.204, 17.551], [3.953, 4.827, 23.745], [9.366, 6.398, 17.999], [9.604, 4.905, 19.152], [4.089, 9.145, 19.385], [1.258, 9.806, 20.55], [3.11, 2.904, 23.914], [10.051, 7.788, 19.237], [3.376, 3.656, 16.849], [9.15, 2.483, 19.387], [5.182, 6.656, 24.027], [2.363, 1.035, 22.322], [1.317, 6.354, 22.482], [8.432, 4.133, 20.573], [3.533, 4.66, 13.649], [5.642, 4.182, 24.531], [-0.106, 3.612, 16.848], [1.766, 4.729, 16.366], [-0.316, 7.987, 22.032], [6.007, 6.029, 18.23], [6.471, 2.697, 23.612], [6.309, 1.971, 13.346], [1.669, 8.185, 14.04], [-0.261, 1.074, 15.807], [3.142, 9.451, 13.804], [1.782, 4.083, 13.104], [7.16, 0.055, 11.764], [4.085, 9.042, 15.698], [0.309, 6.369, 16.643], [8.644, 2.942, 12.607], [5.894, 1.775, 18.809], [-0.228, 9.037, 16.018], [5.285, 2.154, 15.973], [4.756, 5.987, 12.094], [5.754, 4.56, 12.438], [7.335, 2.345, 21.014], [7.662, 8.957, 14.93], [1.557, 4.675, 18.361], [1.772, 8.18, 11.07], [9.548, 3.366, 14.412], [7.731, 1.442, 15.45], [4.377, 7.11, 15.698], [0.364, 7.525, 15.211], [4.26, 2.315, 17.566], [0.345, 3.068, 18.812], [1.862, 8.911, 17.799], [1.498, 2.97, 15.053], [7.502, 9.864, 20.529], [9.197, 0.085, 18.104]]}, "run_times": ["melt and quench of 2 cells with the learned potential PET-MAD, 64 runs (172 atoms): 2,239 to 7,518 s each on 4 vCPUs (AMD EPYC, Intel Xeon).", "r²SCAN relaxation, 127 runs (172 atoms): 419 to 7,161 s each on 16 vCPUs (AMD EPYC, Intel Xeon).", "HSE06 single point, 3 runs (172 atoms): 728 to 854 s each on 16 vCPUs (AMD EPYC)."]}